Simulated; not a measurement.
{"formula": "Cs2Tl2Te2Se", "space_group": "C2/m", "property": "plasma frequency and Fermi velocity", "method": {"name": "r²SCAN+rVV10", "program": "The DFT code and BoltzTraP2 26.3.1", "known_error": "In our tests on 28 metals, its plasma frequencies missed the measured ones by 13% in the median and were mostly too high, most of all in the magnets Fe and FeSn, at 1.7 and 2.6 times the measured."}, "notes": ["The sums over the Fermi surface are at 300 K, without spin–orbit coupling. The plasma frequency is Drude's, unscreened. All electrons are taken to have one mean free path λ, which isn't calculated. Correlations that make electrons heavier are left out."], "caution": "Some of these results are doubtful; see the notes after them.", "structure": {"cell": {"a": 16.027, "b": 4.799, "c": 9.294, "beta": 123.61}, "sites": [["Cs", "4i", 0.4466, 0, 0.6762], ["Tl", "4i", 0.1923, 0, 0.085], ["Te", "4i", 0.17, 0, 0.7246], ["Se", "2a", 0, 0, 0]], "relaxed_in": "r²SCAN+rVV10", "starting_structure": "a calculated one from the Alexandria database"}, "values": {"plasma_frequency_eV": 0.71, "rms_fermi_velocity_1e5_m_per_s": 3.34, "resistivity_times_mean_free_path_1e-16_ohm_m2": 370, "lowest_plasma_frequency_eV": 0.24, "highest_plasma_frequency_eV": 1.08, "resistivity_times_mean_free_path_along_best_axis_1e-16_ohm_m2": 177, "resistivity_times_mean_free_path_along_worst_axis_1e-16_ohm_m2": null}, "ground_state": {"method": "r²SCAN+rVV10", "program": "dft", "energy_above_hull_meV_per_atom": 43, "magnetic_order": "none"}, "notes_on_the_results": {"notes": ["The plasma frequency is 1.08 eV at 17° from a, 0.54 along b and 0.24 at 17° from the normal to the ab plane, with a root mean square of 0.71. On their own k-mesh, these sums have 0.074 states per eV and atom at the Fermi level.", "The resistivity times λ is 177 × 10⁻¹⁶ Ω m² at 17° from the normal to the bc plane, 516 along b and 1900 at 17° from c, with a harmonic mean of 370. A product of over 999 isn't given as a value, since it is only rough, and the k-mesh's noise can make it far too low.", "A check of the slopes at some points suggests that the interpolation makes the plasma frequency about 4% too low.", "In this method it has few carriers, whose number rests on a slight overlap of the bands, so these figures are only rough.", "The remaining notes are on the crystal's structure and ground state.", "The ground state's bands, in r²SCAN+rVV10, touch or overlap only slightly, and that functional can close a real gap."]}, "run_times": {"this_property": ["r²SCAN+rVV10 single point with band energies, 15 runs (7 atoms, 189 k-points): from 8 s (bands at 72 k-points) to 77 s (bands at 3,058 k-points) on 16 vCPUs, summing to 9.3 min.", "BoltzTraP2, band interpolation and Boltzmann transport, 4 runs (7 atoms, 2 bands): from 2 s (72 irreducible k-points) to 9 s (1,564 irreducible k-points) on 4 vCPUs (Intel Xeon), summing to 15 s.", "BoltzTraP2, band interpolation and Boltzmann transport, 2 runs (7 atoms, 2 bands): 24 s (4,236 irreducible k-points) and 6.9 min (12,232 irreducible k-points) on 32 vCPUs.", "Together these used 6.4 vCPU-hours."]}}